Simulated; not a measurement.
{"formula": "C11H10O3", "space_group": "P2_1", "property": "point defect", "of": {"defect": "O vacancy", "site": ["O", "2a", 0.2066, 0.9955, 0.9054]}, "method": {"name": "DD-RSH-CAM supercell at one k-point, with the atoms held where r²SCAN+rVV10 left them after a search in PBEsol, and corrected for its size", "program": "VASP 6.6.1, with our DFT code for the band gap and the permittivities, and pydefect 0.10.1 for the correction", "known_error": "Seven anion vacancies' levels were 0.2 eV from measured ones on average."}, "notes": ["Charges from +2 to −2 were calculated, in a supercell of 96 atoms whose images lie 9.4 Å apart. There, at one mean-value k-point, away from Γ, VASP relaxed 18 defect structures with PBEsol, and then, with r²SCAN+rVV10, the best at each charge that the defect held. A relaxation stops, often at its first step in the second functional, once it is predicted to gain under 4 meV more in the first or 8 meV in the second, and that gain is counted. One that runs out of steps may have up to 50 meV left. The size correction (after Kumagai and Oba) uses a static permittivity of 3.2 to 5.3 by axis. Of three sites it is on the one that is lowest at a charge of 0, by 2.52 and 2.78 eV in PBEsol. Its other charges were started only there, and on another site its levels may differ.", "Only the nearest neighbours are listed, so longer bonds may be left out.", "In our tests on nine oxides of Zn, Cd or main-group metals, DD-RSH-CAM's gap was always wider than the measured one, by 0.7 eV on average. So this gap may be too wide, and levels may lie nearer one edge or both than is given.", "The remaining notes are on the crystal's structure and ground state.", "In a crystal of molecules, the gap in r²SCAN+rVV10 was typically 35 to 45% narrower than by G₀W₀ in our tests."], "caution": "Some of these results are doubtful; see the notes after them.", "values": {"host_band_gap_eV": 3.9, "stable_charges": [0], "further_charges_may_be_stable": true, "transition_levels": []}, "structure": {"cell": {"a": 7.107, "b": 6.103, "c": 10.294, "beta": 99.34}, "sites": [["C", "2a", 0.0067, 0.0001, 0.0682], ["C", "2a", 0.0017, 0.5, 0.7923], ["C", "2a", 0.058, 0.5159, 0.5076], ["C", "2a", 0.0956, 0.5032, 0.3801], ["C", "2a", 0.1714, 0.481, 0.75], ["C", "2a", 0.2097, 0.9963, 0.0342], ["C", "2a", 0.2024, 0.4715, 0.615], ["C", "2a", 0.2764, 0.4428, 0.3565], ["C", "2a", 0.3842, 0.4126, 0.5898], ["C", "2a", 0.3901, 0.9841, 0.8632], ["C", "2a", 0.4201, 0.3972, 0.4616], ["H", "2a", -0.0144, 0.5377, 0.297], ["H", "2a", 0.0834, 0.0607, 0.4752], ["H", "2a", 0.1325, 0.0081, 0.2744], ["H", "2a", 0.2981, 0.4667, 0.8247], ["H", "2a", 0.301, 0.4314, 0.2555], ["H", "2a", 0.3592, 0.9915, 0.7563], ["H", "2a", 0.4794, 0.1216, 0.9023], ["H", "2a", 0.4607, 0.8304, 0.8955], ["H", "2a", 0.4389, 0.8506, 0.5556], ["H", "2a", 0.4966, 0.3815, 0.6723], ["O", "2a", 0.1309, 0.4998, 0.0206], ["O", "2a", 0.2066, 0.9955, 0.9054], ["O", "2a", 0.3533, 0.9928, 0.116]], "relaxed_in": "r²SCAN+rVV10", "starting_structure": "a measured one from the Crystallography Open Database"}, "ground_state": {"method": "r²SCAN+rVV10", "program": "our DFT code", "energy_above_hull_meV_per_atom": 234, "magnetic_order": "none"}, "notes_on_the_results": {"notes": ["VASP then ran DD-RSH-CAM on three of the defect's structures and on the perfect cell, with the atoms held. Those are the states that were stable in r²SCAN or might become so, and the hybrid hasn't tested any other charge. The valence-band top is the perfect cell's highest level, moved by r²SCAN's step from its k-point to the true top, and the gap of 3.9 eV is DD-RSH-CAM's by our DFT code. DD-RSH-CAM's share of exact exchange falls from 100% at short range to 31% at long range, which is the inverse of the crystal's electronic permittivity, and is half way between at 0.4 Å.", "A charge of −1 isn't counted, since its last carriers may belong to the host, and stay near the defect only in so small a cell. But it may be a real state of the defect.", "As the Fermi level rises through the gap, the defect's charge seems to go from 0 to −1. (0/−1) isn't settled, and came out 3.79 eV above the valence-band top and 0.11 eV below the conduction-band bottom. No positive state was found to be stable in the gap.", "Counting from the valence-band top, the study from r²SCAN+rVV10's energies, in HSE06's gap of 2.6 eV, has no level in the gap.", "At a charge of 0, one H atom nearby moves 1.7 Å, into the empty site, and then has 1 C at 1.09 Å, and two C have formed a bond of 1.49 Å. At a charge of −1, with one unpaired electron and 47% of the atoms' spin on two O and four C, one H atom nearby moves 1.7 Å, into the empty site, and then has 1 C at 1.09 Å, and two C have formed a bond of 1.49 Å.", "At a charge of −1, DD-RSH-CAM leaves a force of 2.2 eV/Å, net of any in the perfect cell, on an atom, so that state might gain up to some tenths of an eV by relaxing.", "The remaining notes are on the crystal's structure and ground state.", "Its volume ends 9% smaller and its cell's b ends 7% shorter than in the measured structure from which it began. The calculation leaves out thermal and zero-point expansion."]}, "run_times": {"this_property": ["Our DFT code, r²SCAN DFPT permittivity and Born charges with their ground state (48 atoms, 36 k-points, further k-points of its own for the field's response): 32 s on 16 vCPUs (Intel Xeon).", "Our DFT code, RPA@r²SCAN dielectric matrix at one q-point with its ground state (48 atoms, 2 k-points, 1,838 empty bands, 150 eV screening cutoff): 91 s on 16 vCPUs (Intel Xeon).", "Our DFT code, DD-RSH-CAM single point (48 atoms, 24 k-points): 4.0 min on 16 vCPUs (Intel Xeon).", "Our DFT code, DD-RSH-CAM's screened stand-in single point with band energies (48 atoms, 24 k-points, bands at 2 k-points): 4.3 min on 16 vCPUs (Intel Xeon).", "Our DFT code, r²SCAN single point, 2 runs (48 atoms): 10 s (24 k-points) and 17 s (90 k-points) on 16 vCPUs (Intel Xeon).", "Our DFT code, r²SCAN single point with band energies, 3 runs (48 atoms): from 15 s (48 k-points, bands at 4 k-points) to 19 s (24 k-points, bands at 76 k-points) on 16 vCPUs, summing to 52 s.", "Our DFT code, HSE06 single point with band energies (48 atoms, 24 k-points, bands at 2 k-points): 8.4 min on 16 vCPUs (Intel Xeon).", "Our DFT code, r²SCAN DFPT Γ-point phonons, permittivity and Born charges with their ground state (48 atoms, 36 k-points, further k-points of its own for the field's response): 3.9 min on 16 vCPUs (Intel Xeon).", "pydefect, finite-size charge corrections, 19 runs: 2 to 3 s each on 4 vCPUs (AMD EPYC), summing to 40 s.", "Its runs, timed or not, include those on the perfect crystal, and the semilocal search for the defect's structures."]}}